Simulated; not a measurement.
{"formula": "InAl3N4", "space_group": "Cm", "property": "point defect", "of": {"defect": "O on N's site", "site": ["N", "2a", 0.4232, 0, 0.734]}, "method": {"name": "r²SCAN supercell at one k-point, searched from several starting structures in PBEsol, corrected for its size, and set against HSE06's band edges", "program": "VASP 6.6.1, with our DFT code for the band edges and the permittivity, and pydefect 0.10.1 for the correction", "known_error": "Twenty donors' levels were 0.15 eV from measured ones on average, but the seven deeper than 0.1 eV were 0.4 off and the worst 1.4; formation energies were 0.5 eV off for Schottky and Frenkel pairs, nearly all in halides, and a like calculation of neutral oxygen vacancies was 0.8 eV off."}, "notes": ["The remaining notes are on the crystal's structure and ground state.", "The gap in r²SCAN is typically 20 to 30% too narrow, by our tests."], "caution": "Some of these results are doubtful; see the notes after them.", "structure": {"cell": {"a": 11.774, "b": 3.202, "c": 5.575, "beta": 117.84}, "sites": [["In", "2a", 0, 0, 0], ["Al", "2a", 0.2443, 0, 0.5813], ["Al", "2a", 0.4968, 0, 0.5036], ["Al", "2a", 0.7546, 0, 0.0932], ["N", "2a", 0.2037, 0, 0.2049], ["N", "2a", 0.4232, 0, 0.734], ["N", "2a", 0.6861, 0, 0.6944], ["N", "2a", 0.9375, 0, 0.2983]], "relaxed_in": "r²SCAN", "starting_structure": "an ordered model of a disordered alloy, made by putting other elements into a structure from the Materials Project or the Crystallography Open Database and relaxing it with the learned potential PET-OMat"}, "values": {"host_band_gap_eV": 3.5, "stable_charges": [1, 0], "further_charges_may_be_stable": true, "transition_levels": [{"charges": "+1/0", "above_valence_band_eV": null, "below_conduction_band_eV": null}], "formation_energy_with_fermi_level_at_valence_band_top_eV": {"+1": -1.65, "0": null}, "formation_energy_with_fermi_level_in_mid_gap_eV": 0.1, "growth_for_these_energies": {"chemical_potentials_from_elements_at_0_K_eV": {"O": -3.47, "N": -0.2}, "in_equilibrium_with": ["the phases into which the crystal would decompose, in its place", "elemental In", "solid AlN from the Materials Project", "solid Al₂O₃ from the Materials Project"]}}, "ground_state": {"method": "r²SCAN", "program": "our DFT code", "energy_above_hull_meV_per_atom": 85, "magnetic_order": "none"}, "repeats": [{"of": "the study of a defect", "report": ["Where the record gives no value, any figure that this repeat has for it isn't a value either.", "With r²SCAN, our DFT code recomputed the charge states that are stable or nearly so, on VASP's structures, with its own PAW files and elemental energies. The conditions of growth, the permittivity and HSE06's shift of the band edges weren't recomputed. Our DFT code's orbitals weren't examined, so VASP's runs decide which states count, and which of them move with a band edge. VASP's values are in brackets. Counting from the valence-band top, it has (+1/0) not settled (not settled). The defect's formation energy in mid-gap is 0.19 eV (0.10 eV).", "The repeat doesn't remove any doubt that the notes give."], "run_times": {"this_calculation": ["Our DFT code, r²SCAN single point, 3 runs (72 atoms, 1 k-point): from 13 s to 15 s (both of those: charged cell) on 4 vCPUs (AMD EPYC), summing to 41 s.", "pydefect, finite-size charge corrections, 2 runs: 2 s each on 4 vCPUs (Intel Xeon).", "Our DFT code, r²SCAN single point with band energies (8 atoms, 225 k-points, bands at 26 k-points): 8 s on 4 vCPUs (AMD EPYC).", "Together these used 3.5 vCPU-minutes."]}}], "notes_on_the_results": {"notes": ["Charges from +1 to −1 were calculated, in a supercell of 72 atoms whose images lie 9.6 Å apart. There, at one mean-value k-point, away from Γ, VASP relaxed eleven defect structures with PBEsol, and then, with r²SCAN, the best at each charge that the defect held. A relaxation stops, often at its first step in the second functional, once it is predicted to gain under 4 meV more in the first or 8 meV in the second, and that gain is counted. One that runs out of steps may have up to 50 meV left. The size correction (after Kumagai and Oba) uses a static permittivity of 8.7 to 9.7 by axis. Of three sites it is on the one that is lowest at a charge of +1, by 0.33 and 0.58 eV in PBEsol. Its other charges were started only there, and on another site its levels may differ. Of the four sites that N has, only three were calculated.", "Aligned by the mean electrostatic potential, HSE06's valence-band top lies 0.62 eV below r²SCAN's, and its conduction-band bottom 0.11 eV above r²SCAN's, whose gap is 2.77 eV with the supercell's settings. Unless it is said below, a deep level stays put while those edges move, so its depth changes by that edge's shift.", "The level (+1/0) isn't settled: at a charge of 0, the search for a trapped electron found only one that has at most a quarter of its orbital on any one atom, and whose depth this method can't give. Such a carrier can still be a small polaron that one atom shares with its neighbours. By r²SCAN or r²SCAN+rVV10, with the self-interaction taken out, most that we examined had over two thirds of their orbital on seven atoms. Whatever that state's energy, the charges +1 and −1 cross 3.50 eV above the valence-band top and 0.00 eV below the conduction-band bottom, so the donor level is at least that deep. It isn't known whether the defect can turn negative.", "At a charge of +1, it has 2 Al at 1.89 Å and 2 In at 2.16 Å, where N had 2 Al at 1.86 Å and 2 In at 2.08 Å.", "By these energies the crystal can't form from N₂ at 1000 K and 1 bar (−1.03 eV for N), so, of the growths that its competing phases allow, the one that needs the least of that gas is taken, whether or not it is the best. These energies put the crystal 85 meV per atom above its competing phases of other formulas, so it is taken as level with them, which narrows the chemical potentials' range or fixes them.", "These further numbers aren't settled. A state at a charge of 0 isn't counted, since a carrier might trap itself more deeply. If it is counted, then by r²SCAN's own states, at +1, 0 and −1, (+1/0) lies 0.14 eV below the conduction-band bottom. At a charge of 0 the search for a trapped electron found one that is bound by 0.51 eV, but only 18% of it lies on its leading atom. The distortion that traps the electron costs 0.93 eV, so that its light would peak at 2.06 eV.", "These numbers aren't settled, and are only for information. With the Fermi level at the valence-band top, the formation energy came out at 1.81 eV or less at a charge of 0. A bound isn't a run's energy, but that of the next charge with a weakly bound carrier added.", "With the Fermi level at the valence-band top, the formation energy is 5.35 eV at a charge of −1. By these runs that charge is never stable, and in a larger cell the defect may not keep it.", "With the Fermi level less than 1.65 eV above the valence-band top its energy is below zero, so it would form until it had pushed the Fermi level back. No growth is in equilibrium with so unstable a crystal. Its own atoms' chemical potentials are on average 0.08 eV higher than those that are used, and one element's may be several times that, which would shift the formation energies, but not the levels.", "Only the nearest neighbours are listed, so longer bonds may be left out. HSE06 often makes so wide a gap too narrow, by a few tenths of an eV or, in the widest, by over 2 eV, so levels may lie further from one edge or both than is given, and one just inside the true gap may be missed. The edges' error also passes into the formation energies of charged states, and of those with a shallow or localised carrier."]}, "run_times": {"this_property": ["Our DFT code, r²SCAN single point (8 atoms, 96 k-points): 5 s on 4 vCPUs (AMD EPYC).", "Our DFT code, HSE06 single point with band energies (8 atoms, 108 k-points, bands at 1 k-point): 18 s on 16 vCPUs (AMD EPYC).", "Our DFT code, r²SCAN single point with band energies (8 atoms, 225 k-points, bands at 4 k-points): 6 s on 4 vCPUs (AMD EPYC).", "Our DFT code, r²SCAN DFPT Γ-point phonons, permittivity and Born charges with their ground state (8 atoms, 160 k-points, further k-points of its own for the field's response): 17 s on 16 vCPUs (AMD EPYC).", "pydefect, finite-size charge corrections, 13 runs: 2 to 3 s each on 4 vCPUs (Intel Xeon), summing to 27 s.", "Its runs, timed or not, include those on the perfect crystal, and any on an element, but not those behind its hull of competing phases."]}}